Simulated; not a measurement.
{"formula": "Cs2RbTaPo4", "space_group": "I-42m", "property": "electric field gradients and quadrupole couplings", "method": {"name": "r²SCAN+rVV10", "program": "dft", "known_error": "In our tests on 74 crystals, 83 quadrupole couplings of various elements lay typically 10% from the measured ones, and within 25% four times in five, though small ones can be far off."}, "notes": ["The gradients are for atoms at rest. Vzz is the tensor's principal value of largest size. A coupling is the size of eQVzz/h, for the isotope's tabulated quadrupole moment Q (Stone, IAEA, INDC(NDS)-0833, 2021).", "Spin–orbit coupling is left out, which can move the gradients at and beside Ta and Po. In our tests it moved some heavy elements' by next to nothing, and Bi's in Bi₂Se₃ by over half.", "We haven't compared a gradient at Po with measurement, so the known error doesn't cover it.", "The remaining notes are on the crystal's structure and ground state.", "One compound that might be among its lowest competing phases, Ta₂₁Po₁₃ (structure by analogy, space group P6mm, with 136 atoms in its primitive cell), went uncalculated, so the energy above the hull may be too low.", "Nearly all the compounds of Po from which the hull is built are copies of like elements' compounds, so a missing competing phase is likelier than usual.", "Without spin–orbit coupling, the gap in r²SCAN+rVV10 of a compound of Pb, Bi or Po can be far wider than the real one, as it is in PbTe and Bi₂Te₃.", "With spin–orbit coupling a gap in r²SCAN+rVV10 is usually too narrow, so it needn't be nearer the real one than the gap without."], "values": {"sites": {"Cs": {"Vzz_1e21_V_per_m2": -9.16, "asymmetry": 0.28, "isotope": "133Cs", "quadrupole_coupling_size_MHz": 0.76, "highest_NQR_line_MHz": 0.162}, "Rb": {"Vzz_1e21_V_per_m2": -5.11, "asymmetry": 0.0, "Vzz_axis": "along c", "isotope": "87Rb", "quadrupole_coupling_size_MHz": 16.5, "highest_NQR_line_MHz": 8.25}, "Ta": {"Vzz_1e21_V_per_m2": 0.53, "asymmetry": 0.0, "isotope": "181Ta", "quadrupole_coupling_size_MHz": 40.3, "highest_NQR_line_MHz": 8.63}, "Po": {"Vzz_1e21_V_per_m2": 9.15, "asymmetry": 0.1}}}, "structure": {"cell": {"a": 9.248, "c": 8.839}, "sites": [["Cs", "4c", 0, 0.5, 0], ["Rb", "2a", 0, 0, 0], ["Ta", "2b", 0, 0, 0.5], ["Po", "8i", 0.1694, 0.1694, 0.3236]], "relaxed_in": "r²SCAN+rVV10", "starting_structure": "a guess, made by putting other elements into another crystal's structure, with its cell estimated from like compounds, by learned potentials and a fit to DFT's volumes"}, "ground_state": {"method": "r²SCAN+rVV10", "program": "dft", "energy_above_hull_meV_per_atom": 23, "magnetic_order": "none"}, "run_times": {"this_property": ["r²SCAN+rVV10 single point with electric field gradients (8 atoms, 5×5×5 k-mesh): 56 s on 4 vCPUs (Intel Xeon)."]}}